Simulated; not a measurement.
{"formula": "NaH3Se2O6", "space_group": "P2_1/c", "property": "the band gap as a Kohn–Sham gap plus an explicit derivative discontinuity", "method": {"name": "the GLLB-SC potential, starting from the crystal as relaxed in r²SCAN", "program": "GPAW 26.7.0", "run_in": "GLLB-SC", "in_general": "Kuisma and colleagues' potential (2010) models exact exchange, and jumps when an electron is added. It runs self-consistently on the ground state's structure, in any antiferromagnetic order, without spin–orbit coupling. Against measured gaps (Tran and Blaha's list, 2017), at measured cells, ours err by 0.35 eV without bias for 29 common s–p semiconductors. They average 0.8 eV too high for 19 wide-gap insulators, and 0.9 too low for four copper(I) compounds. GPAW gives the levels and the discontinuity, and our own scripts find the band edges. Any check in JDFTx uses pseudopotentials from an atomic solver of our own, since it can't read GPAW's files.", "caveats": ["In the real crystal, each H lies in one of two places at random. Here a third of them lie midway between those places, and the rest in one of them."]}, "structure": {"cell": {"a": 5.804, "b": 4.853, "c": 11.564, "beta": 118.19}, "sites": [["Na", "2a", 0, 0, 0], ["H", "2b", 0.5, 0, 0], ["H", "4e", 0.2774, 0.0424, 0.6653], ["Se", "4e", 0.3274, 0.6195, 0.832], ["O", "4e", 0.1463, 0.7089, 0.1936], ["O", "4e", 0.332, 0.6741, 0.4531], ["O", "4e", 0.3519, 0.2099, 0.6415]], "relaxed_in": "r²SCAN", "starting_structure": "a calculated one from the Materials Cloud three-dimensional crystals database, as copied in the data set Massive Atomic Diversity"}, "values": {"band_gap_in_GLLB-SC_in_eV": 6.92, "excess_of_the_least_direct_gap_over_the_band_gap_in_GLLB-SC_in_eV": 0.13}, "notes_on_the_results": {"notes": ["Band gap in GLLB-SC, by GPAW, on the structure that r²SCAN gave: 6.92 eV, indirect, from the zone-boundary point k = (0, 0.5, 0.5) to a point near k = (0.5, 0.19, 0). The least direct gap is 7.05 eV, at a point near k = (0.5, 0.23, 0). Here k is in the reciprocal axes of the conventional cell.", "The Kohn–Sham levels lie 5.10 eV apart, and the derivative discontinuity raises the empty ones by 1.82 eV.", "Band gap in r²SCAN itself, by our DFT code in the ground state: 4.75 eV, indirect, from the zone-boundary point k = (0, 0.5, 0.5) to a point near k = (0.5, 0.2, 0)."]}, "run_times": {"this_calculation": ["GPAW, GLLB-SC ground state and band-edge search (24 atoms, 36 k-points): 9.9 min on 16 vCPUs (AMD EPYC)."]}}